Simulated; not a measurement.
{"subject": "Diffusion of one Co adatom on one layer of pseudomorphic Pt on Ir(111)", "series": ["Adatoms on one layer of pseudomorphic Pt on Ir(111), in which the adatom changes", "Co adatoms on Ir(111), with a pseudomorphic cap beneath them, in which the cap changes"], "substrate": "The cell has Ir₄₈Pt₁₆ and one adatom, in 10.84 × 10.84 Å at 60°, and is 22.1 Å high. It was cut from the fcc crystal (a = 3.834 Å in r²SCAN+rVV10), with close-packed rows along x, and its lowest 32 atoms are held. The added element's arrangement is a chosen model, begun on the sites that continue the metal's own stacking, and wasn't compared with others, such as mixed, clustered or misfitted ones. The clean slab was relaxed in each semilocal method, also from one random shake, which found nothing lower by over 0.02 eV. No other reconstruction was tried, whatever the real face does.", "method": {"r²SCAN+rVV10": "Plane-wave PAW in the DFT code, with a cutoff of 570 eV (the middle of a smooth one), 3 × 3 k-points centred on Γ, Gaussian smearing of 0.15 eV extrapolated to zero, and a dipole correction. Spin is collinear, with a free moment. Each site and saddle is converged to 0.03 eV/Å on DFT's own forces, and each saddle's DFT curvature along its path is negative or nearly zero, unless a doubt says otherwise. Forces had an SCF tolerance of 1e-6 eV an atom, which is looser than the default. Each energy had the default, and the program's search for lower electronic states.", "PBEsol": "Converged in the same way at its own lattice constant (-0.1%), with a cutoff of 420 eV. Its points began at r²SCAN+rVV10's, and it had no search of its own for other sites or paths.", "RPBE": "Converged in the same way at its own lattice constant (+1.4%), with a cutoff of 420 eV. Its points began at r²SCAN+rVV10's, and it had no search of its own for other sites or paths.", "search": "The learned potential PET-OMat-S v1.0.0, corrected to this case's 23 r²SCAN+rVV10 points, proposed the structures. From 6 unlike places it found 2 sites and traced 2 paths between sites, and 4 exchanges with one surface atom, of which DFT followed the lowest if it came within about 0.6 eV of the hops. Every energy here is DFT's, but which sites a saddle joins, and the stability of each point in other directions, rest on that corrected potential. An exchange that DFT didn't follow can still end far below the adatom's lowest site.", "left_out": "The energies have no zero-point or thermal part, and no spin–orbit coupling. The cell is neutral, and the surface has no defects but those named."}, "known_errors": ["No measurement on a strained, capped, alloyed or partly covered metal was compared. Against 87 measured barriers on flat faces, mostly of metals, r²SCAN+rVV10's median error is 26% (0.08 eV), more often too high than too low, which misses our mark of 20%. Between cases that share an adatom or a substrate and differ by over 0.1 eV, it has the right order in 169 of 186 pairs, with a mean error of 47% of the mean difference. The measurements have errors too, and those of different laboratories sometimes differ severalfold. On the 67 that all three have, the median errors are 25% in r²SCAN+rVV10, 26% in PBEsol and 19% in RPBE.", "Against 26 measured adsorption energies of metal atoms, nearly all on metals, r²SCAN+rVV10's median error is 26% (0.53 eV; always guessing the measured median gives 15%), and it binds too strongly in 21. That misses our mark of 10%.", "A harder search from other starts, begun on another potential, was made for 24 random cases of this sort. It changed none of 31 barriers by over 0.03 eV, and 2 more had a value in only one of the searches. Rearranged structures are only met by chance, and it met one over 0.1 eV below the usual search's lowest in 1 of those cases. In one its lowest site was 1.6 eV (20%) higher.", "In 15 random cases on flat metals, two more layers with a finer k-mesh and more vacuum changed barriers by a mean of 0.01 eV (2% of their mean size) and at most 0.03 eV, and adsorption energies by a mean of 0.04 eV (1% or less of their mean size) and at most 0.14 eV. In 1 case the larger cell gave no barrier. In one more the two cells' lowest sites were unlike structures, 2.8 eV apart.", "In 11 random cases on flat metals, a wider cell changed barriers by a mean of 0.01 eV (3% of their mean size) and at most 0.07 eV, and adsorption energies by a mean of 0.04 eV (1% of their mean size) and at most 0.11 eV. In one more the two cells' lowest sites were unlike structures, 1.1 eV apart."], "meanings": "An adsorption energy is from the clean slab and the free atom, and is negative where the atom binds. A barrier for hopping is the highest saddle on the lowest route that was found from the adatom's lowest site to a copy of it, less that site's energy. A structure counts as rearranged, and not as a site, if an atom of the slab has left its place, or if the adatom lies over 2 Å below where it would touch the slab from above (by covalent radii).", "energies_eV": {"barrier for hopping, in the easiest direction": {"r²SCAN+rVV10": 0.127, "PBEsol": 0.141, "RPBE": 0.116}, "adsorption energy": {"r²SCAN+rVV10": -3.687, "PBEsol": -3.978, "RPBE": -2.896}}, "agreement_between_methods": ["The barrier for hopping spans 0.025 eV among these 3 methods, or 20% of their mean size.", "The adsorption energy spans 1.082 eV among these 3 methods, or 31% of their mean size.", "They agree on the sign of each energy that more than one of them gives."], "rates_per_second": {"about": "At 25, 100, 250 and 400 °C, for crossing one copy of that saddle from the site that its barrier counts from, by transition-state theory with no tunnelling or recrossing. Every method takes r²SCAN+rVV10's prefactors, which treat the adatom alone, on a held slab, as a quantum harmonic oscillator. The prefactors haven't been checked against measurements, and an error of 0.1 eV in a barrier changes a rate 49-fold at 25 °C and 5.6-fold at 400 °C.", "hopping, in the easiest direction": {"prefactor": "9.5e11, 9.5e11, 9.5e11, 9.6e11 (from vibrations of 2.0, 2.0 and 6.5 THz at the site, and 4.2 and 6.6 THz across the saddle)", "note": "The barrier is under 3 kT from 250 °C in r²SCAN+rVV10 and RPBE, and from 400 °C in PBEsol. The motion is then no longer by separate hops, and the rate is only a scale.", "r²SCAN+rVV10": "6.8e9, 1.8e10, 5.7e10, 1.1e11", "PBEsol": "3.9e9, 1.2e10, 4.2e10, 8.4e10", "RPBE": "1.0e10, 2.6e10, 7.3e10, 1.3e11", "fastest_over_slowest": "2.6, 2.2, 1.7, 1.5"}}, "routes_in_r²SCAN+rVV10": {"barrier for hopping, in the easiest direction": "Routes of this height span the whole plane. On the corrected potential one of them has 2 moves, of 1.6 and 1.5 Å, and advances by (-1.4, 2.4) Å."}, "sites_and_saddles_in_r²SCAN+rVV10": {"lowest site": {"place": "an fcc hollow (above no atom of the second layer)", "nearest_neighbours_A": "3 Pt at 2.48", "height_over_the_clean_slab's_outermost_atom_A": 1.92, "most_displaced_atom_of_the_slab": "Pt, by 0.04 Å", "adatom's_Bader_charge_e": 0.56, "adatom's_Hirshfeld_moment_muB": 2.29, "cell's_moment_muB": 2.91, "change_in_the_work_function_eV": -0.71, "atoms_around_the_adatom_A": "Co 0.00 0.00 0.00; Pt 0.00 1.60 -1.89; Pt -1.39 -0.80 -1.89; Pt 1.39 -0.80 -1.89; Pt -2.72 1.57 -1.91; Pt 2.72 1.57 -1.91; Pt 0.00 -3.14 -1.91"}, "saddle of the hop": {"energy_over_the_lowest_site_eV": 0.127, "place": "a bridge", "nearest_neighbours_A": "2 Pt at 2.41", "height_over_the_clean_slab's_outermost_atom_A": 1.95, "most_displaced_atom_of_the_slab": "Pt, by 0.05 Å", "adatom's_Bader_charge_e": 0.58, "adatom's_Hirshfeld_moment_muB": 2.41, "cell's_moment_muB": 2.49, "change_in_the_work_function_eV": -0.75, "adatom's_rough_share_of_the_motion_along_the_path": 0.97, "atoms_around_the_adatom_A": "Co 0.00 0.00 0.00; Pt -1.41 0.05 -1.96; Pt 1.41 0.05 -1.96; Pt 0.00 -2.29 -1.90; Pt 0.00 2.38 -1.90; Pt -2.72 -2.31 -1.95; Pt 2.72 -2.31 -1.95; Pt -2.72 2.41 -1.95; Pt 2.72 2.41 -1.95"}, "other site 1": {"energy_over_the_lowest_site_eV": 0.036, "place": "an hcp hollow (above an atom of the second layer)", "nearest_neighbours_A": "1 Pt at 2.45, 1 Pt at 2.49, 1 Pt at 2.51", "height_over_the_clean_slab's_outermost_atom_A": 1.92, "most_displaced_atom_of_the_slab": "Pt, by 0.04 Å", "adatom's_Bader_charge_e": 0.59, "adatom's_Hirshfeld_moment_muB": 2.4, "cell's_moment_muB": 2.86, "change_in_the_work_function_eV": -0.72, "atoms_around_the_adatom_A": "Co 0.00 0.00 0.00; Pt -1.34 0.75 -1.90; Pt 1.42 0.75 -1.90; Pt 0.04 -1.65 -1.90; Pt 0.04 3.09 -1.92; Pt -2.68 -1.62 -1.92; Pt 2.76 -1.62 -1.92"}}, "clean_surface": {"work_function_eV": {"r²SCAN+rVV10": 5.59, "PBEsol": 5.6, "RPBE": 5.33}, "top_layer's_d_band_centre_from_the_Fermi_level_eV": {"r²SCAN+rVV10": {"Pt": -2.83}}}, "free_atom": {"moment_muB": {"r²SCAN+rVV10": 3.0, "PBEsol": 3.0, "RPBE": 3.0}}, "run_times": ["r²SCAN+rVV10 relaxation of a bulk metal in the DFT code (1 atoms): 12 s on 8 vCPUs (AMD EPYC).", "r²SCAN+rVV10 relaxation of a clean slab (64 atoms): 517 s on 16 vCPUs (AMD EPYC).", "search for sites and paths on the learned potential PET-OMat-S v1.0.0 (65 atoms): 107 s on 8 vCPUs (Intel Xeon).", "r²SCAN+rVV10 single points that steer the search in the DFT code, 3 runs (65 atoms): 543 to 1,781 s each on 16 vCPUs (AMD EPYC 9755, Intel Xeon).", "search for sites and paths on the learned potential PET-OMat-S v1.0.0, corrected to the DFT points so far, 2 runs (65 atoms): 124 to 125 s each on 8 vCPUs (AMD EPYC).", "r²SCAN+rVV10 points that settle a minimum, and its search for lower states, in the DFT code, 2 runs (65 atoms): 4,870 to 7,713 s each on 16 vCPUs (AMD EPYC, Intel Xeon).", "r²SCAN+rVV10 points that settle a saddle, and its search for lower states, in the DFT code (65 atoms): 1,010 s on 16 vCPUs (AMD EPYC).", "r²SCAN+rVV10 single point of a clean slab, with the search for lower states, in the DFT code (64 atoms): 705 s on 16 vCPUs (AMD EPYC).", "r²SCAN+rVV10 states of a free atom in the DFT code (1 atoms): 275 s on 8 vCPUs (AMD EPYC).", "r²SCAN+rVV10 single points for the adatom's vibrations in the DFT code, 2 runs (65 atoms): 1,392 to 1,716 s each on 16 vCPUs (AMD EPYC, Intel Xeon).", "PBEsol relaxation of a bulk metal in the DFT code (1 atoms): 8 s on 8 vCPUs (AMD EPYC).", "PBEsol relaxation of a clean slab, 2 runs (64 atoms): 18 to 175 s each on 16 vCPUs (AMD EPYC).", "PBEsol single point of a clean slab, with the search for lower states, in the DFT code (64 atoms): 294 s on 16 vCPUs (AMD EPYC).", "PBEsol states of a free atom in the DFT code (1 atoms): 26 s on 8 vCPUs (AMD EPYC).", "PBEsol points that settle a minimum, and its search for lower states, in the DFT code, 2 runs (65 atoms): 209 to 561 s each on 16 vCPUs (AMD EPYC, Intel Xeon).", "PBEsol points that settle a saddle, and its search for lower states, in the DFT code (65 atoms): 647 s on 16 vCPUs (Intel Xeon).", "RPBE relaxation of a bulk metal in the DFT code (1 atoms): 9 s on 8 vCPUs (AMD EPYC).", "RPBE relaxation of a clean slab, 2 runs (64 atoms): 16 to 211 s each on 16 vCPUs (AMD EPYC).", "RPBE single point of a clean slab, with the search for lower states, in the DFT code (64 atoms): 205 s on 16 vCPUs (AMD EPYC).", "RPBE states of a free atom in the DFT code (1 atoms): 30 s on 8 vCPUs (AMD EPYC).", "RPBE points that settle a minimum, and its search for lower states, in the DFT code, 2 runs (65 atoms): 781 to 851 s each on 16 vCPUs (AMD EPYC).", "RPBE points that settle a saddle, and its search for lower states, in the DFT code (65 atoms): 315 s on 16 vCPUs (AMD EPYC)."]}